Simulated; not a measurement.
{"formula": "LaMgPd4In2", "space_group": "R-3m", "property": "relaxed structure and formation energy", "method": {"name": "r²SCAN", "program": "dft", "known_error": "On alloys and other crystals with few anions or none in our tests, it missed measured formation enthalpies by 0.05 eV per atom and volumes by 1.5% on average. Its competing phases and elements may have used any of our builds. Put on one zero, their energies agreed within 0.13 meV per atom in nine of ten, but about one magnetic run in fifty ended in another state."}, "notes": ["A learned potential took the relaxation's first steps, and DFT finished it. No distortion of lower symmetry was looked for, except any that an order of spins or orbitals brings, so the crystal may be unstable against one.", "The hull is built from a list of measured and predicted phases of these elements, in the same method. Most of those were relaxed by a learned potential and then loosely by DFT, which in a few left the potential's cell as it was.", "In our tests the cohesive energies of 22 transition metals missed by 0.4 eV per atom on average, and a compound carries its elements' errors in proportion.", "The states at the Fermi level are averaged over about 0.1 eV.", "A label such as Pd1 counts that element's sites, in the structure's order.", "Our list of phases has no other structure of this formula, so none was compared."], "values": {"formation_energy_eV_per_atom": -0.732, "energy_above_hull_meV_per_atom": 44, "cohesive_energy_eV_per_atom": 4.09, "band_gap_eV": 0.0, "states_at_fermi_level_per_eV_per_atom": 0.45, "unenhanced_sommerfeld_coefficient_mJ_per_K2_per_mol_of_atoms": 1.06, "density_g_per_cm3": 8.69, "volume_Å3_per_atom": 19.56, "magnetic_order": "none", "dimensions_of_bonding": 3, "is_polar": false, "nearest_neighbours_Å": {"Mg–Pd": 2.61, "Pd–In": 2.73, "La–Pd": 3.16}, "neighbours": {"La": "8 Pd (6 at 3.16 and 2 at 3.43 Å) and 6 In at 3.61 Å", "Mg": "8 Pd (2 at 2.61 and 6 at 2.79 Å) [cube]", "Pd1": "3 Mg at 2.79 Å, 4 In (3 at 2.80 and 1 at 2.82 Å), 6 Pd (3 at 3.12 and 3 at 3.22 Å) and 1 La at 3.43 Å", "Pd2": "1 Mg at 2.61 Å, 3 In at 2.73 Å, 3 Pd at 3.12 Å and 3 La at 3.16 Å", "In": "7 Pd (3 at 2.73, 3 at 2.80 and 1 at 2.82 Å), 3 Mg at 3.24 Å and 3 La at 3.61 Å"}, "lowest_mixture_of_other_formulas": [{"formula": "LaPd3In2", "space_group": "Pnma", "share_of_atoms": 0.375, "formation_energy_eV_per_atom": -0.795, "structure_is_by_analogy": true}, {"formula": "Mg2Pd3In", "space_group": "P-3m1", "share_of_atoms": 0.375, "formation_energy_eV_per_atom": -0.709, "structure_is_from": "OQMD"}, {"formula": "LaPd2In", "space_group": "P6_3/mmc", "share_of_atoms": 0.25, "formation_energy_eV_per_atom": -0.85, "structure_is_from": "the Materials Project"}], "energy_above_that_mixture_meV_per_atom": 44}, "structure": {"cell": {"a": 4.551, "c": 26.162}, "sites": [["La", "3a", 0, 0, 0], ["Mg", "3b", 0, 0, 0.5], ["Pd", "6c", 0, 0, 0.131], ["Pd", "6c", 0, 0, 0.4001], ["In", "6c", 0, 0, 0.2389]], "relaxed_in": "r²SCAN", "before_relaxation": {"source": "a calculated one from the Alexandria database", "space_group": "R-3m", "cell": {"a": 4.609, "c": 25.887}, "sites": [["La", "3a", 0, 0, 0], ["Mg", "3b", 0, 0, 0.5], ["Pd", "6c", 0, 0, 0.13], ["Pd", "6c", 0, 0, 0.3978], ["In", "6c", 0, 0, 0.2401]]}}, "notes_on_the_results": {"notes": ["The formation energy is relative to double hcp La, hcp Mg, fcc Pd (ferromagnetic in r²SCAN, unlike the real metal; the moments lower that metal by about 10 meV per Pd atom) and tetragonal In.", "No lower state came from starting with parallel spins."]}, "run_times": {"relaxation_and_ground_state": ["The learned potential PET-MAD, first guess at the structure, which DFT may not use (8 atoms): 8 s on 4 vCPUs (AMD EPYC).", "r²SCAN single point, 5 runs (8 atoms): from 6 s (256 k-points, light settings) to 15 s (722 k-points) on 4 vCPUs (AMD EPYC), summing to 45 s.", "r²SCAN relaxation (8 atoms, 256 k-points, 6 steps): 13 s on 4 vCPUs (AMD EPYC).", "r²SCAN single point with band energies (8 atoms, 338 k-points, bands at 156 k-points): 10 s on 16 vCPUs (AMD EPYC).", "Together these used 7.1 vCPU-minutes."]}}